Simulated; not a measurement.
{"formula": "Au14ZnIn", "space_group": "P4/mmm", "property": "orbital make-up of the electronic states", "method": {"name": "r²SCAN, with Löwdin's projections of the states", "program": "our DFT code", "known_error": "In our tests on 61 crystals, our DFT code and VASP agreed within 0.05 eV on a centre and 1 point on a share nine times in ten, but another choice of orbitals often changes a share by 10 to 60% of itself, and typically moves a centre by 0.1 eV, or by 0.3 for an early metal's d and 0.7 for a metal's p."}, "notes": ["Our DFT code projects the states on free atoms' orbitals, made orthogonal by Löwdin's method, and our own script averages over energy, so counts and shares are approximate.", "A shell's centre is the mean energy of the middle 80% of its filled states, over all its element's atoms, and its marks are the means around their 10% and 90% points. Its count includes its share of the bonds, so a formally empty shell has one too.", "In our tests against measurement (in arXiv:1505.05245 and arXiv:2007.11150), r²SCAN put the d states of Zn and Cd 1.6 to 3.2 eV too high.", "Energies are from the Fermi level, and states are counted down to −12 eV, or −17 for Zn 3d, In 5s and In 5p. A shell may have gaps between its marks, so its centre is a mean and needn't be a level. Weight in a distant band can pull a mark far out, and the centre too.", "Densities of states are of both spins, and are converged to about 5%, except beside narrow peaks and in dips. Those at the Fermi level are averaged over about 0.1 eV, so beside a steep edge they take in its tail.", "These states are calculated without spin–orbit coupling, which would split Au 5d and In 5p."], "caution": "Some of these results are doubtful; see the notes after them.", "structure": {"cell": {"a": 5.837, "c": 8.234}, "sites": [["Au", "1a", 0, 0, 0], ["Au", "1c", 0.5, 0.5, 0], ["Au", "2e", 0, 0.5, 0.5], ["Au", "2f", 0, 0.5, 0], ["Au", "8r", 0.2465, 0.2465, 0.2534], ["Zn", "1b", 0, 0, 0.5], ["In", "1d", 0.5, 0.5, 0.5]], "relaxed_in": "r²SCAN", "starting_structure": "a calculated one from the Alexandria database"}, "values": {"filled_shells": {"Au 5d": {"electrons_per_atom": 9.8, "centre_eV": -4.49, "lower_mark_eV": -6.5, "upper_mark_eV": -2.5}, "Zn 3d": {"electrons_per_atom": 10.0, "centre_eV": -7.83, "lower_mark_eV": -8.0, "upper_mark_eV": -6.9}, "In 5s": {"electrons_per_atom": 1.3, "centre_eV": -6.6, "lower_mark_eV": -9.5, "upper_mark_eV": -1.2}, "In 5p": {"electrons_per_atom": 2.6, "centre_eV": -4.46, "lower_mark_eV": -7.8, "upper_mark_eV": -0.5}}, "states_at_the_fermi_level_per_eV_per_atom": 0.3, "mean_states_per_eV_per_atom_in_ranges_from_the_fermi_level": {"−1.5 to 0 eV": 0.28, "−0.3 to 0 eV": 0.32, "0 to 0.3 eV": 0.28, "0 to 1.5 eV": 0.27}, "shares_at_the_fermi_level_percent": {"Au 5d": 29, "In 5p": 10, "In 5s": 2, "the rest": 59}, "states_at_the_fermi_level_per_eV_per_atom_of_its_element": {"Au 5d": 0.1, "Zn 3d": 0.004, "In 5s": 0.11, "In 5p": 0.48}}, "ground_state": {"method": "r²SCAN", "program": "our DFT code", "energy_above_hull_meV_per_atom": 11, "magnetic_order": "none"}, "notes_on_the_results": {"notes": ["Within 1.5 eV of the Fermi level the density of states, per eV and atom and averaged over about 0.1 eV, is highest (0.35) at −1.40 eV. Within 1.5 eV of the Fermi level it is lowest (0.19) at −0.80 eV.", "The rest of the states lies in shells that aren't named, such as most elements' outer s, or in no orbital, as between the atoms. At the Fermi level it is so large that the named shells are a poor description. Most metals' empty p shells aren't projected on, so their neighbours' counts and shares take in part of that weight.", "The remaining notes are on the crystal's structure and ground state.", "The crystal's relaxation began in space group Amm2 with 16 atoms in the primitive cell, and ended within 0.03 Å of the higher symmetry of space group P4/mmm."]}, "run_times": {"this_property": ["Our DFT code, r²SCAN single point with density of states (16 atoms, 180 k-points, 968-point k-mesh for the density of states): 99 s on 16 vCPUs (Intel Xeon)."]}}